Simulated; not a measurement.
{"formula": "SrNiO3", "space_group": "P6_3mc", "property": "orbital make-up of the electronic states", "method": {"name": "r²SCAN+U (U = 2.4 eV on Ni), with Löwdin's projections of the states", "program": "our DFT code", "known_error": "In our tests on eleven compounds of Cr to Ni, VASP's U, which acts on other orbitals than our DFT code's, gave the d states 1 to 9 points more of the valence edge, in one made the lowest empty state another band's, and moved the d states' centre up by up to 0.4 eV and the anion's p down by up to 0.6 in the five where those were compared, while another choice of orbitals often changes a share by 10 to 60% of itself."}, "notes": ["Our DFT code projects the states on free atoms' orbitals, made orthogonal by Löwdin's method, and our own script averages over energy, so counts and shares are approximate.", "A shell's centre is the mean energy of the middle 80% of its filled states, over all its element's atoms, and its marks are the means around their 10% and 90% points. Its count includes its share of the bonds, so a formally empty shell has one too.", "What a shell has below the lowest energy that is counted, as in the 2s bands of N, O and F, is left out, so its count can be short.", "Energies are from the valence-band top, and states are counted down to −12 eV. A shell may have gaps between its marks, so its centre is a mean and needn't be a level. Weight in a distant band can pull a mark far out, and the centre too.", "The U lowers the filled states of the shell that it acts on and raises the empty ones, so these figures depend on its size.", "The shares of the highest filled and the lowest empty state are means over any states that are degenerate with them. Those within 0.3 eV can differ, since a flatter band nearby can outweigh that state.", "The rest of the states lies in shells that aren't named, such as most elements' outer s, or in no orbital, as between the atoms. Most metals' empty p shells aren't projected on, so their neighbours' counts and shares take in part of that weight.", "The empty d shell of Sr is projected on for the shares, and not for the counts.", "The d shell of Sr is wide enough to take in part of the neighbours' states, so its weight in the filled states can be too high.", "The remaining notes are on the crystal's structure and ground state.", "In a compound of low-spin Fe, Co or Ni without moments, the gap in r²SCAN+U can be too wide as well as too narrow."], "caution": "The crystal's structure or ground state is in some doubt; see the notes after the results.", "values": {"filled_shells": {"Ni 3d": {"electrons_per_atom": 8.0, "centre_eV": -3.78, "lower_mark_eV": -5.7, "upper_mark_eV": -1.3}, "O 2p": {"electrons_per_atom": 5.0, "centre_eV": -2.42, "lower_mark_eV": -5.1, "upper_mark_eV": -0.5}}, "shares_within_0.3_eV_of_the_valence_band_top_percent": {"O 2p": 96, "Ni 3d": 2, "Sr 4d": 1, "the rest": 1}, "shares_within_0.3_eV_of_the_conduction_band_bottom_percent": {"O 2p": 47, "Ni 3d": 46, "Sr 4d": 3, "the rest": 4}, "shares_of_the_highest_filled_state_percent": {"O 2p": 100}, "shares_of_the_lowest_empty_state_percent": {"Ni 3d": 48, "O 2p": 42, "Sr 4d": 4, "the rest": 6}}, "structure": {"cell": {"a": 5.386, "c": 4.765}, "sites": [["Sr", "2b", "1/3", "2/3", 0], ["Ni", "2a", 0, 0, 0.1888], ["O", "6c", 0.1532, 0.8468, 0.4371]], "relaxed_in": "r²SCAN+U (U = 2.4 eV on Ni)", "starting_structure": "a calculated one from the Alexandria database"}, "ground_state": {"method": "r²SCAN+U", "program": "our DFT code", "energy_above_hull_meV_per_atom": 16, "magnetic_order": "none"}, "notes_on_the_results": {"notes": ["The remaining notes are on the crystal's structure and ground state.", "The crystal lies 16 meV per atom above another structure of this formula, one from our own calculations in space group Pnma."]}, "run_times": {"this_property": ["Our DFT code, r²SCAN+U single point with density of states, 2 runs (10 atoms, 6×6×6 k-mesh, 12×12×12 k-mesh for the density of states): 13 to 14 s each on 16 vCPUs (AMD EPYC).", "Of these, the runs added for the analysis of the shells (methods run: r²SCAN+U) used 3.5 vCPU-minutes.", "Of these, the runs added for the analysis of the band edges (methods run: r²SCAN+U) used 3.7 vCPU-minutes.", "A calculation may also rest on runs that weren't added for it."]}}